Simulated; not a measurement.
{"formula": "BaCa5As4", "space_group": "C2/m", "property": "electric field gradients and quadrupole couplings", "method": {"name": "r²SCAN+rVV10", "program": "dft", "known_error": "In our tests on 74 crystals, 83 quadrupole couplings of various elements lay typically 10% from the measured ones, and within 25% four times in five, though small ones can be far off."}, "notes": ["The gradients are for atoms at rest. Vzz is the tensor's principal value of largest size. A coupling is the size of eQVzz/h, for the isotope's tabulated quadrupole moment Q (Stone, IAEA, INDC(NDS)-0833, 2021). A site's number counts its element's sites in the structure's order."], "caution": "The crystal's structure or ground state is in some doubt; see the notes after the results.", "values": {"sites": {"Ba": {"Vzz_1e21_V_per_m2": 14.7, "asymmetry": 0.34, "isotope": "137Ba", "quadrupole_coupling_size_MHz": 83.6, "highest_NQR_line_MHz": 42.6}, "Ca1": {"Vzz_1e21_V_per_m2": 6.93, "asymmetry": 0.31, "isotope": "43Ca", "quadrupole_coupling_size_MHz": 6.84, "highest_NQR_line_MHz": 1.45}, "Ca2": {"Vzz_1e21_V_per_m2": -2.41, "asymmetry": 0.04, "isotope": "43Ca", "quadrupole_coupling_size_MHz": 2.37, "highest_NQR_line_MHz": 0.509}, "Ca3": {"Vzz_1e21_V_per_m2": -2.56, "asymmetry": 0.24, "isotope": "43Ca", "quadrupole_coupling_size_MHz": 2.52, "highest_NQR_line_MHz": 0.537}, "As1": {"Vzz_1e21_V_per_m2": -3.82, "asymmetry": 0.55, "Vzz_axis": "along b", "isotope": "75As", "quadrupole_coupling_size_MHz": 28.8, "highest_NQR_line_MHz": 15.1}, "As2": {"Vzz_1e21_V_per_m2": -5.68, "asymmetry": 0.57, "Vzz_axis": "along c", "isotope": "75As", "quadrupole_coupling_size_MHz": 42.7, "highest_NQR_line_MHz": 22.5}}}, "structure": {"cell": {"a": 17.552, "b": 4.68, "c": 7.497, "beta": 95.04}, "sites": [["Ba", "2a", 0, 0, 0], ["Ca", "2c", 0, 0, 0.5], ["Ca", "4i", 0.3252, 0, 0.0096], ["Ca", "4i", 0.336, 0, 0.5205], ["As", "4i", 0.1915, 0, 0.2427], ["As", "4i", 0.4529, 0, 0.2686]], "relaxed_in": "r²SCAN+rVV10", "starting_structure": "a calculated one from the Alexandria database"}, "ground_state": {"method": "r²SCAN+rVV10", "program": "dft", "energy_above_hull_meV_per_atom": 107, "magnetic_order": "none"}, "notes_on_the_results": {"notes": ["By Löwdin's projections, As1's p orbital along the axis of Vzz holds 1.48 electrons, and the two across it 1.44 each on average; As2's p orbital along the axis of Vzz holds 1.42 electrons, and the two across it 1.40 each on average. These counts move charge from anions to cations, so they compare only between sites with like neighbours, and to about 0.03 electron. In our tests an imbalance of under 0.2 electron followed the gradient poorly.", "The remaining notes are on the crystal's structure and ground state.", "At its size, the gap in r²SCAN+rVV10 is typically 20 to 40% too narrow, by our tests, and can be under half the real one."]}, "run_times": {"this_property": ["r²SCAN+rVV10 single point with electric field gradients (10 atoms, 150 k-points): 10 s on 16 vCPUs (AMD EPYC).", "r²SCAN+rVV10 single point (10 atoms, 150 k-points): 12 s on 16 vCPUs (AMD EPYC).", "Together these used 5.9 vCPU-minutes."]}}